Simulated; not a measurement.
{"formula": "RbCaTaS4", "space_group": "P2_1/m", "property": "effective masses", "method": {"name": "r²SCAN+rVV10 without spin–orbit coupling or phonons, as the bare bands' conductivity masses, averaged over each edge's carriers at 300 K", "program": "The DFT code and BoltzTraP2 26.3.1", "known_error": "In our tests against HSE06 with spin–orbit coupling, r²SCAN's mean masses were 8% off for the electrons of 12 semiconductors and 13% off for the holes of nine, which were mostly too light."}, "notes": ["A carrier's mass is the harmonic mean over directions.", "The distance to the next band is the least at one k-point, among the states within 0.1 eV of the edge.", "Coordinates of k are in the reciprocal axes of the conventional cell.", "The remaining notes are on the crystal's structure and ground state.", "The gap in r²SCAN+rVV10 is typically 20 to 30% too narrow, by our tests."], "values": {"electron_mass_mₑ": 1.4, "electron_masses_by_direction_mₑ": {"along b": 0.71, "at 20° from c": 2.0, "at 20° from the normal to the bc plane": 4.4}, "electron_density_of_states_mass_mₑ": 2.0, "effective_density_of_conduction_states_at_300_K_per_cm3": 7e+19, "conduction_bottom_at": "Γ", "distance_to_the_next_conduction_band_eV": 0.23, "hole_mass_mₑ": 1.5, "hole_masses_by_direction_mₑ": {"along b": 0.56, "at 7° from a": 5.0, "at 7° from the normal to the ab plane": 13}, "hole_density_of_states_mass_mₑ": 3.5, "effective_density_of_valence_states_at_300_K_per_cm3": 1.6e+20, "valence_top_at": "near k = (0.37, 0, 0.2)", "distance_to_the_next_valence_band_eV": 0.04}, "structure": {"cell": {"a": 6.726, "b": 6.86, "c": 8.948, "beta": 107.96}, "sites": [["Rb", "2e", 0.2367, 0.25, 0.4389], ["Ca", "2e", 0.2757, 0.25, 0.9504], ["Ta", "2e", 0.7232, 0.25, 0.8264], ["S", "2e", 0.9228, 0.25, 0.6633], ["S", "2e", 0.9312, 0.25, 0.0772], ["S", "4f", 0.5012, 0.0067, 0.2131]], "relaxed_in": "r²SCAN+rVV10", "starting_structure": "a calculated one from the Alexandria database"}, "ground_state": {"method": "r²SCAN+rVV10", "program": "dft", "energy_above_hull_meV_per_atom": 32, "magnetic_order": "none"}, "run_times": {"this_property": ["r²SCAN+rVV10 single point with band energies, 5 runs (14 atoms, 24 k-points): from 13 s (bands at 225 k-points) to 40 s (bands at 320 k-points) on 16 vCPUs (Intel Xeon), summing to 2.0 min.", "r²SCAN+rVV10 single point with band energies (14 atoms, 24 k-points, bands at 1 k-point): 11 s on 4 vCPUs (Intel Xeon).", "BoltzTraP2, band interpolation and Boltzmann transport (14 atoms, 7 bands, 494 irreducible k-points): 5 s on 4 vCPUs (AMD EPYC).", "Together these used 34 vCPU-minutes."]}}